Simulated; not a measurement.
{"formula": "LaCu2", "space_group": "P6/mmm", "property": "relaxed structure and ground state", "method": {"name": "SCAN", "program": "VASP 6.6.1", "in_general": "The crystal is relaxed with density functional theory in VASP, a plane-wave PAW code, using SCAN, a meta-GGA functional, with spin. DFT starts from a learned potential's guess (PET-MAD or PET-OMat) where that lies near the starting structure, and from the starting structure too where the guess goes far. A few collinear magnetic orders are tried wherever a moment survives, and the relaxation keeps the starting symmetry unless such an order lowers it. All this is at 0 K, for perfectly ordered crystals, without zero-point energy, spin–orbit coupling, a Hubbard U or long-range dispersion forces. VASP gives the energies, forces and stresses, and our own optimiser moves the atoms and the cell, with the stress corrected for the finite cutoff."}, "values": {"volume_Å3_per_atom": 20.38, "density_g_per_cm3": 7.22, "formation_energy_eV_per_atom": -0.228, "band_gap_eV": 0.0, "magnetic_order": "none"}, "structure": {"cell": {"a": 4.279, "c": 3.856}, "sites": [["La", "1a", 0, 0, 0], ["Cu", "2d", "1/3", "2/3", 0.5]], "relaxed_in": "SCAN", "starting_structure": "a measured one from the Crystallography Open Database", "before_relaxation": {"space_group": "P6/mmm", "cell": {"a": 4.345, "c": 3.819}, "sites": [["La", "1a", 0, 0, 0], ["Cu", "2d", "1/3", "2/3", 0.5]]}}, "measured": ["Measured at an unlisted temperature: a = 4.345 Å and c = 3.819 Å (Cirafici and Palenzona, Journal of the Less-Common Metals 53, 199, 1977; COD 1524225). The relaxed volume is 2.1% smaller."], "notes_on_the_results": {"notes": ["Relaxed LaCu₂: space group P6/mmm, 3 atoms in the primitive cell, 20.38 Å³ per atom, 7.22 g/cm³", "Neighbours: La has 12 Cu at 3.13 Å and 2 La at 3.86 Å. Cu has 3 Cu at 2.47 Å and 6 La at 3.13 Å.", "Formation energy: −0.228 eV per atom, from double hcp La (space group P6_3/mmc) and fcc Cu (space group Fm-3m).", "Magnetism: no moments. No lower state came from starting with parallel spins.", "Band gap (SCAN): none, so it is a metal. The density of states at the Fermi level, averaged over about 0.1 eV, is 0.57 per eV per atom."]}, "run_times": {"this_calculation": ["VASP, SCAN single point, 3 runs (3 atoms, light settings): from 75 s (8×8×8 k-mesh) to 3.2 min (8×8×8 k-mesh, spin-polarised) on 4 vCPUs (AMD EPYC), summing to 6.2 min.", "The learned potential PET-OMat, finite-difference Hessian to precondition DFT's relaxation, 2 runs (3 atoms): 8 to 11 s each on 4 vCPUs.", "VASP, SCAN relaxation (3 atoms, 392 k-points, 4 steps): 6.2 min on 4 vCPUs (AMD EPYC).", "VASP, SCAN relaxation (3 atoms, 2,366 k-points, 3 steps): 5.2 min on 16 vCPUs (AMD EPYC).", "VASP, SCAN single point with band energies (3 atoms, 810 k-points, bands at 152 k-points): 5.8 min on 4 vCPUs (AMD EPYC).", "Together these used 2.6 vCPU-hours."]}}